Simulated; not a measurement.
{"formula": "Rb2LiTaSe4", "space_group": "Fddd", "property": "electric field gradients and quadrupole couplings", "method": {"name": "r²SCAN+rVV10", "program": "dft", "known_error": "In our tests on 74 crystals, 83 quadrupole couplings of various elements lay typically 10% from the measured ones, and within 25% four times in five, though small ones can be far off."}, "notes": ["The gradients are for atoms at rest. Vzz is the tensor's principal value of largest size. A coupling is the size of eQVzz/h, for the isotope's tabulated quadrupole moment Q (Stone, IAEA, INDC(NDS)-0833, 2021).", "Spin–orbit coupling is left out, which can move the gradients at and beside Ta. In our tests it moved some heavy elements' by next to nothing, and Bi's in Bi₂Se₃ by over half.", "The remaining notes are on the crystal's structure and ground state.", "The gap in r²SCAN+rVV10 is typically 20 to 30% too narrow, by our tests."], "structure": {"origin_choice": 2, "cell": {"a": 6.031, "b": 13.653, "c": 24.566}, "sites": [["Rb", "16g", 0.125, 0.125, 0.3026], ["Li", "8a", 0.125, 0.125, 0.125], ["Ta", "8b", 0.125, 0.125, 0.625], ["Se", "32h", 0.1095, 0.2733, 0.8202]], "relaxed_in": "r²SCAN+rVV10", "starting_structure": "a calculated one from the Alexandria database"}, "values": {"sites": {"Rb": {"Vzz_1e21_V_per_m2": 3.2, "asymmetry": 0.78, "isotope": "87Rb", "quadrupole_coupling_size_MHz": 10.3, "highest_NQR_line_MHz": 5.67}, "Li": {"Vzz_1e21_V_per_m2": -0.044, "asymmetry": 0.53, "Vzz_axis": "along a", "isotope": "7Li", "quadrupole_coupling_size_MHz": 0.043, "highest_NQR_line_MHz": 0.022}, "Ta": {"Vzz_1e21_V_per_m2": -6.99, "asymmetry": 0.25, "isotope": "181Ta", "quadrupole_coupling_size_MHz": 536, "highest_NQR_line_MHz": 114}, "Se": {"Vzz_1e21_V_per_m2": 1.32, "asymmetry": 0.65}}}, "ground_state": {"method": "r²SCAN+rVV10", "program": "dft", "energy_above_hull_meV_per_atom": 25, "magnetic_order": "none"}, "notes_on_the_results": {"notes": ["The remaining notes are on the crystal's structure and ground state.", "The crystal lies 25 meV per atom above another structure of this formula, one built by analogy with a form of Rb₂CuTaSe₄, in space group Fddd too but with its atoms arranged differently."]}, "run_times": {"this_property": ["r²SCAN+rVV10 single point with electric field gradients (16 atoms, 80 k-points): 15 s on 16 vCPUs (Intel Xeon)."]}}